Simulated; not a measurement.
{"formula": "LaIr2P", "space_group": "P6_222", "property": "optical response and colour of a metal", "method": {"name": "r²SCAN", "program": "dft", "known_error": "In our tests on 21 metals, its reflectance near 633 nm missed the measured one by 4 percentage points in the median, but by 19 to 28 in copper, TiN and AuAl₂, and in an earlier test by 38 in VN."}, "notes": ["The spectrum is that of independent particles, without local fields or spin–orbit coupling. The free electrons' damping isn't calculated, but taken as 0.1 eV. The transitions between bands are smeared by 0.1 eV, and their lifetimes, which would smooth peaks and dips, are left out.", "A reflectance is a flat surface's at normal incidence, and the colour is that of its mirror reflection in daylight. They and ε are means over polarisations. The film is free-standing and has that mean ε, and the sunlight is AM1.5G. The sphere is far smaller than the wavelength, and a value for a range is a mean over photon energy.", "r²SCAN misplaces the f levels of La, so the transitions from or to them are unreliable.", "The lowest plasmon is taken as the first energy at which ε₁ rises through zero with an ε₂ under 2, or under 5 if that zero is sharp. The strongest peak of energy loss can lie far higher. Over 8 eV ε₁ often grazes zero, so the plasmon can be many eV wide, and another zero could have counted. Its energy hasn't been tested against measurement."], "structure": {"cell": {"a": 6.065, "c": 7.085}, "sites": [["La", "3c", 0.5, 0, 0], ["Ir", "6i", 0.13, 0.26, 0], ["P", "3d", 0.5, 0, 0.5]], "relaxed_in": "r²SCAN", "starting_structure": "a calculated one, made by putting other elements into a structure from the Materials Project or the Crystallography Open Database and relaxing it with the learned potential PET-OMat"}, "values": {"unscreened_plasma_energy_of_free_electrons_eV": 2.25, "least_unscreened_plasma_energy_over_polarisations_eV": 1.76, "polarisation_of_plasmon_and_onset": "across c", "lowest_plasmon_eV": 14.44, "interband_onset_eV": null, "reflectance_percent": {"450 nm": 53, "550 nm": 54, "633 nm": 53, "650 nm": 52}, "permittivity_at_633_nm": {"ε1": 16, "ε2": 25}, "interband_ε2": {"0.5 eV": 16, "0.75 eV": 13, "1 eV": 19, "1.25 eV": 21, "1.5 eV": 20, "2 eV": 25, "3 eV": 17, "5 eV": 9.3}, "colour_CIELAB": {"L*": 79, "a*": -2, "b*": 1, "C*": 2}, "sunlight_absorbed_by_an_opaque_piece_percent": 49, "daylight_through_a_10_nm_film_percent": 16, "width_of_hyperbolic_range_eV": 0.0, "absorption_of_a_small_sphere_in_water_um2_per_um3": {"400 to 700 nm": 10, "700 to 1350 nm": 3.2}, "mean_interband_ε2_from_800_to_2500_nm": 18}, "ground_state": {"method": "r²SCAN", "program": "dft", "energy_above_hull_meV_per_atom": 0, "magnetic_order": "none"}, "notes_on_the_results": {"notes": ["The free electrons' plasma energy is 2.25 eV (2.5 across c and 1.8 along c). The plasmon is given for light polarised across c, where the crystal conducts best. That polarisation's ε₁ first rises through zero at 0.54 eV, but with an ε₂ of 20 that is too damped to count as a plasmon. The lowest zero that is sharp, or has little loss, is the plasmon at 14.44 eV.", "Up to 8 eV, the mean ε₂ of the transitions between bands has a local peak of 27 at 2.2 eV. For light polarised across c, the ε₂ of the transitions between bands is already over 1 at 0.3 eV, the lowest energy that is looked at, so no onset is given. A clear window, in which it stays under 1 just above the plasmon, is looked for only where the plasmon lies under 5 eV.", "At 633 nm, depending on the polarisation, it reflects 50% across c and 57% along c, a contrast of 7 points.", "The absorption of a small sphere of it in water has no strong, clear peak between 0.5 and 5 eV, but rises to 56 μm² per μm³ by 5 eV. The sphere's plasmon needs ε₁ near −3.5 and a small ε₂.", "From 2.35 eV to 2.92 eV, ε₁ is negative for one polarisation and positive for another, and that is the widest of several such stretches. But to count as hyperbolic it has to be larger in size than ε₂ in both, and no such range is 0.05 eV wide. Within that stretch it comes nearest at 2.55 eV, where ε is 6.1 + 24i across c and −6.3 + 24i along c."]}, "run_times": {"this_property": ["r²SCAN single point with independent-particle optics (12 atoms, 294 k-points, 208 bands, k·p interpolation between the k-points): 2.4 min on 4 vCPUs (AMD EPYC)."]}}